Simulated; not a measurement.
{"formula": "Ba3AlF9", "space_group": "Pnma", "property": "point defect", "of": {"defect": "Ti on Al's site"}, "method": {"name": "HSE06 supercell at one k-point, with the atoms held where r²SCAN left them after a search in PBEsol, and corrected for its size", "program": "VASP 6.6.1, with our DFT code for the band gap and the permittivities, and pydefect 0.10.1 for the correction", "known_error": "Twelve levels of V to Ni in five semiconductors, none an oxide or halide, lay 0.2 eV too near the valence band on average and up to 0.75."}, "notes": ["Charges from +1 to −3 were calculated, in a supercell of 104 atoms whose images lie 11.1 Å apart. There, at one mean-value k-point, away from Γ, VASP relaxed 23 defect structures with PBEsol, and then, with r²SCAN, the best at each charge that the defect held. A relaxation stops, often at its first step in the second functional, once it is predicted to gain under 4 meV more in the first or 8 meV in the second, and that gain is counted. One that runs out of steps may have up to 50 meV left. The size correction (after Kumagai and Oba) uses a static permittivity of 8 to 55 by axis.", "VASP then ran HSE06 on five of the defect's structures and on the perfect cell, with the atoms held. Those are the states that were stable in r²SCAN or might become so, with any other spin that lay lowest in PBEsol but that neither of the two could hold, and the hybrid hasn't tested any other charge. The valence-band top is the perfect cell's highest level, moved by r²SCAN's step from its k-point to the true top, and the gap of 8.9 eV is HSE06's by our DFT code.", "Where Ti has a partly filled d or f shell, its levels are less sure, since its structures and spins come from semilocal functionals, and a hybrid too can misplace such a shell.", "Each charge's spin was chosen at a k-point that splits degenerate levels, and in PBEsol unless another came close there, so a higher one may be the true one. Only the nearest neighbours are listed, so longer bonds may be left out.", "The remaining notes are on the crystal's structure and ground state.", "The gap of a halide in r²SCAN is typically 25 to 35% too narrow, by our tests."], "caution": "Some of these results are doubtful; see the notes after them.", "structure": {"cell": {"a": 10.072, "b": 5.543, "c": 14.835}, "sites": [["Ba", "4c", 0.053, 0.25, 0.1015], ["Ba", "4c", 0.1699, 0.25, 0.5429], ["Ba", "4c", 0.2653, 0.25, 0.8202], ["Al", "4c", 0.4788, 0.25, 0.1682], ["F", "4c", 0.1381, 0.25, 0.275], ["F", "4c", 0.3281, 0.25, 0.1011], ["F", "4c", 0.3601, 0.25, 0.6523], ["F", "8d", 0.0458, 0.0179, 0.4071], ["F", "8d", 0.0812, 0.5192, 0.7413], ["F", "8d", 0.1491, 0.0032, 0.9567]], "relaxed_in": "r²SCAN", "starting_structure": "a measured one from the Crystallography Open Database"}, "values": {"host_band_gap_eV": 8.95, "stable_charges": [1, 0, -1, -2, -3], "transition_levels": [{"charges": "+1/0", "above_valence_band_eV": 4.4, "below_conduction_band_eV": 4.55}, {"charges": "0/-1", "above_valence_band_eV": 6.83, "below_conduction_band_eV": 2.12}, {"charges": "-1/-2", "above_valence_band_eV": 8.27, "below_conduction_band_eV": 0.68}, {"charges": "-2/-3", "above_valence_band_eV": 8.54, "below_conduction_band_eV": 0.41}]}, "ground_state": {"method": "r²SCAN", "program": "our DFT code", "energy_above_hull_meV_per_atom": 8, "magnetic_order": "none"}, "notes_on_the_results": {"notes": ["As the Fermi level rises through the gap, the defect's charge goes from +1 to 0, then −1, then −2, then −3. (+1/0) lies 4.40 eV above the valence-band top and 4.55 eV below the conduction-band bottom. (0/−1) lies 6.83 eV above the valence-band top and 2.12 eV below the conduction-band bottom. (−1/−2) lies 8.27 eV above the valence-band top and 0.68 eV below the conduction-band bottom. (−2/−3) lies 8.54 eV above the valence-band top and 0.41 eV below the conduction-band bottom.", "Counting from the valence-band top, the study from r²SCAN's energies, in the same gap, has (+1/0) at 4.84 eV; (0/−1) at 6.86 eV; (−1/−2) at 7.99 eV; (−2/−3) at 8.46 eV.", "At a charge of +1, it has 6 F at 1.85 to 1.90 Å, where Al had 6 F at 1.78 to 1.83 Å. At a charge of 0, with one unpaired electron and 97% of the atoms' spin on one Ti, it has 6 F at 1.93 to 2.00 Å, where Al had 6 F at 1.78 to 1.83 Å. At a charge of −1, with two unpaired electrons and 96% of the atoms' spin on one Ti, it has 6 F at 2.05 to 2.12 Å, where Al had 6 F at 1.78 to 1.83 Å. At a charge of −2, with three unpaired electrons and 87% of the atoms' spin on one Ti, it has 6 F at 2.12 to 2.23 Å, where Al had 6 F at 1.78 to 1.83 Å, and lies 0.4 Å off the site, and 2 F atoms have moved 0.7 to 0.9 Å off their sites. At a charge of −3, with two unpaired electrons and 87% of the atoms' spin on one Ti, it has 6 F at 2.13 to 2.33 Å, where Al had 6 F at 1.78 to 1.83 Å, and lies 0.4 Å off the site, and one F atom has moved 1.1 Å off its site.", "In the study in r²SCAN, the last electron at a charge of −2 and −3 is bound hardly more deeply, if at all, than one that traps itself in the perfect crystal, which gains 0.82 eV with its self-interaction avoided. So it may belong or pass to the host, and those charges may not be stable. HSE06 often makes so wide a gap too narrow, by a few tenths of an eV or, in the widest, by over 2 eV, so levels may lie further from one edge or both than is given, and one just inside the true gap may be missed."]}, "run_times": {"this_property": ["Our DFT code, r²SCAN single point (52 atoms, 12 k-points): 26 s on 4 vCPUs (AMD EPYC).", "Our DFT code, HSE06 single point (52 atoms, 8 k-points): 2.5 min on 32 vCPUs (AMD EPYC).", "Our DFT code, r²SCAN single point with band energies (52 atoms, 30 k-points, bands at 4 k-points): 21 s on 16 vCPUs (AMD EPYC).", "Our DFT code, r²SCAN DFPT Γ-point phonons, permittivity and Born charges with their ground state (52 atoms, 12 k-points, further k-points of its own for the field's response): 3.6 min on 16 vCPUs (AMD EPYC).", "pydefect, finite-size charge corrections, 28 runs: 2 to 4 s each on 4 vCPUs, summing to 84 s.", "Its runs, timed or not, include those on the perfect crystal, and the semilocal search for the defect's structures."]}}